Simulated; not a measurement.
{"formula": "AlS", "space_group": "C2/m", "property": "effective masses", "method": {"name": "r²SCAN+rVV10 without spin–orbit coupling or phonons, as the bare bands' conductivity masses, averaged over each edge's carriers at 300 K", "program": "The DFT code and BoltzTraP2 26.3.1", "known_error": "In our tests against HSE06 with spin–orbit coupling, r²SCAN's mean masses were 8% off for the electrons of 12 semiconductors and 13% off for the holes of nine, which were mostly too light."}, "notes": ["The layers lie in the ab plane.", "A carrier's mass is the harmonic mean over directions.", "The distance to the next band is the least at one k-point, among the states within 0.1 eV of the edge.", "Coordinates of k are in the reciprocal axes of the conventional cell.", "The remaining notes are on the crystal's structure and ground state.", "The gap in r²SCAN+rVV10 is typically 20 to 30% too narrow, by our tests."], "caution": "The crystal's structure or ground state is in some doubt; see the notes after the results.", "values": {"electron_mass_mₑ": 0.61, "electron_masses_by_direction_mₑ": {"along b": 0.45, "at 10° from a": 0.55, "at 10° from the normal to the ab plane": 1.1}, "electron_mass_within_layers_mₑ": 0.5, "electron_density_of_states_mass_mₑ": 1.1, "effective_density_of_conduction_states_at_300_K_per_cm3": 3e+19, "conduction_bottom_at": "near k = (0.06, 0, −0.17)", "distance_to_the_next_conduction_band_eV": 1.33, "hole_mass_mₑ": 0.64, "hole_masses_by_direction_mₑ": {"at 10° from a": 0.23, "along b": 5.3, "at 10° from the normal to the ab plane": 8.4}, "hole_mass_within_layers_mₑ": 0.45, "hole_density_of_states_mass_mₑ": 3.3, "effective_density_of_valence_states_at_300_K_per_cm3": 1.5e+20, "valence_top_at": "zone-boundary point k = (1, 0, −0.5)", "distance_to_the_next_valence_band_eV": 1.26}, "structure": {"cell": {"a": 10.007, "b": 3.594, "c": 5.859, "beta": 119.36}, "sites": [["Al", "4i", 0.1423, 0, 0.0602], ["S", "4i", 0.2024, 0, 0.7192]], "relaxed_in": "r²SCAN+rVV10", "starting_structure": "a calculated one from the Alexandria database"}, "ground_state": {"method": "r²SCAN+rVV10", "program": "dft", "energy_above_hull_meV_per_atom": 97, "magnetic_order": "none"}, "notes_on_the_results": {"notes": ["The remaining notes are on the crystal's structure and ground state.", "Another structure of this formula, one built by analogy with a form of GaS, in space group P6_3/mmc, lies 58 meV per atom below the crystal."]}, "run_times": {"this_property": ["r²SCAN+rVV10 single point with band energies, 6 runs (4 atoms, 108 k-points): from 5 s (bands at 1 k-point) to 13 s (bands at 320 k-points) on 4 vCPUs (Intel Xeon), summing to 55 s.", "BoltzTraP2, band interpolation and Boltzmann transport (4 atoms, 2 bands, 679 irreducible k-points): 16 s on 4 vCPUs (AMD EPYC).", "Together these used 4.7 vCPU-minutes."]}}